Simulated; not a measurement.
{"formula": "MgMo2Si2", "space_group": "P4/mbm", "property": "orbital make-up of the electronic states", "method": {"name": "r²SCAN, with Löwdin's projections of the states", "program": "our DFT code", "known_error": "In our tests on 61 crystals, our DFT code and VASP agreed within 0.05 eV on a centre and 1 point on a share nine times in ten, but another choice of orbitals often changes a share by 10 to 60% of itself, and typically moves a centre by 0.1 eV, or by 0.3 for an early metal's d and 0.7 for a metal's p."}, "notes": ["Our DFT code projects the states on free atoms' orbitals, made orthogonal by Löwdin's method, and our own script averages over energy, so counts and shares are approximate.", "A shell's centre is the mean energy of the middle 80% of its filled states, over all its element's atoms, and its marks are the means around their 10% and 90% points. Its count includes its share of the bonds, so a formally empty shell has one too.", "Energies are from the Fermi level, and states are counted down to −17 eV. A shell may have gaps between its marks, so its centre is a mean and needn't be a level. Weight in a distant band can pull a mark far out, and the centre too.", "Densities of states are of both spins, and are converged to about 5%, except beside narrow peaks and in dips. Those at the Fermi level are averaged over about 0.1 eV, so beside a steep edge they take in its tail.", "The rest of the states lies in shells that aren't named, such as most elements' outer s, or in no orbital, as between the atoms. Most metals' empty p shells aren't projected on, so their neighbours' counts and shares take in part of that weight."], "caution": "The crystal's structure or ground state is in some doubt; see the notes after the results.", "structure": {"cell": {"a": 6.605, "c": 3.324}, "sites": [["Mg", "2a", 0, 0, 0], ["Mo", "4h", 0.1668, 0.6668, 0.5], ["Si", "4g", 0.3716, 0.8716, 0]], "relaxed_in": "r²SCAN", "starting_structure": "a calculated one from the Alexandria database"}, "values": {"filled_shells": {"Mo 4d": {"electrons_per_atom": 5.8, "centre_eV": -2.83, "lower_mark_eV": -6.3, "upper_mark_eV": -0.9}, "Si 3p": {"electrons_per_atom": 2.9, "centre_eV": -4.56, "lower_mark_eV": -7.7, "upper_mark_eV": -2.2}}, "states_at_the_fermi_level_per_eV_per_atom": 0.14, "mean_states_per_eV_per_atom_in_ranges_from_the_fermi_level": {"−1.5 to 0 eV": 0.46, "−0.3 to 0 eV": 0.16, "0 to 0.3 eV": 0.17, "0 to 1.5 eV": 0.5}, "shares_at_the_fermi_level_percent": {"Mo 4d": 85, "Si 3p": 11, "the rest": 5}, "states_at_the_fermi_level_per_eV_per_atom_of_its_element": {"Mo 4d": 0.3, "Si 3p": 0.039}}, "ground_state": {"method": "r²SCAN", "program": "our DFT code", "energy_above_hull_meV_per_atom": 3, "magnetic_order": "none"}, "notes_on_the_results": {"notes": ["Within 1.5 eV of the Fermi level the density of states, per eV and atom and averaged over about 0.1 eV, is highest (0.88) at −1.45 eV. It stays above half of that from −2.23 to −0.78 eV, which reaches beyond those 1.5 eV. Within 1.5 eV of the Fermi level it is lowest (0.11) at −0.05 eV.", "The remaining notes are on the crystal's structure and ground state.", "The ground state's bands, in r²SCAN, touch or overlap only slightly, and that functional can close a real gap."]}, "run_times": {"this_property": ["Our DFT code, r²SCAN single point with density of states (10 atoms, 396 k-points, 2,000-point k-mesh for the density of states): 16 s on 16 vCPUs (AMD EPYC)."]}}